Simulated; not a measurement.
{"formula": "Sr2CrO4", "space_group": "I4/mmm", "property": "lattice thermal conductivity", "of": {"temperature_K": 300}, "method": {"name": "harmonic phonons by finite displacements in r²SCAN+U", "program": "Our DFT code for the forces and phonopy 4.13 for the interpolation, with our own scripts for the force constants and sums", "known_error": "In our tests of r²SCAN, 11 of 136 crystals with a measured structure had an imaginary mode, and in 7 crystals whose lowest mode was at 20i to 73i cm⁻¹, VASP's lay within 9 cm⁻¹ of it."}, "notes": ["Those differ slightly, which adds to the error of any difference between the runs, and can by itself fail a check.", "Its magnetic state has less symmetry than its space group, as has any distortion that comes with it, which can split modes, and where it makes two kinds of one named point, the softer is listed.", "Wavevectors q are in the reciprocal axes of the conventional cell.", "The remaining notes are on the crystal's structure and ground state.", "A real form can lie above another if it is made at high pressure or temperature. DFT can also misrank two forms, as r²SCAN puts rutile above anatase, and hcp Co above bcc.", "r²SCAN+U can choose the wrong magnetic order, or give one to a crystal that really has none."], "caution": "Some of these results are doubtful; see the notes after them.", "values": {"conductivity_W_per_m_K": null}, "structure": {"cell": {"a": 3.838, "c": 12.405}, "sites": [["Sr", "4e", 0, 0, 0.3574], ["Cr", "2a", 0, 0, 0], ["O", "4c", 0, 0.5, 0], ["O", "4e", 0, 0, 0.1553]], "relaxed_in": "r²SCAN+U (U = 1 eV on Cr)", "starting_structure": "a calculated one from the Materials Project"}, "ground_state": {"method": "r²SCAN+U", "program": "our DFT code", "energy_above_hull_meV_per_atom": 8, "magnetic_order": "antiferromagnetic"}, "notes_on_the_results": {"notes": ["No conductivity was calculated, since the Boltzmann equation needs every phonon to be real.", "There are imaginary modes at 1 of the 5 wavevectors that were calculated. The lowest calculated mode is 1041i cm⁻¹ at q = (1/2, 0, 1/2). It has 87% of its kinetic energy on O and 13% on Sr. O moves furthest. So the crystal, as calculated, would distort at 0 K. But the noise in the force constants is put at 18.64 eV/Å², far above the usual. With a Hubbard U that can mean that the slightest shifts rearrange the electrons, so that the forces aren't proportional to them. The size of that frequency then means little.", "With a Hubbard U, so large an imaginary mode, beside unusually noisy force constants, probably means that the electrons' calculated state is itself unstable, or nearly so, to an order of charges or orbitals that its cell or symmetry leaves out. It then doesn't show that the real crystal distorts. So none of its frequencies counts as a value.", "Its d or f orbitals are ordered, and how its modes split depends on which of their states the search found.", "The remaining notes are on the crystal's structure and ground state.", "The crystal lies 8 meV per atom above another structure of this formula, a measured one (COD 1539958) in space group Pna2_1.", "In our tests on oxides of tetravalent or pentavalent Cr, so narrow a gap in r²SCAN with a U was typically a quarter of HSE06's. So it may be several times too narrow, though the only one that we could set against measurement was too wide."]}, "run_times": {"this_property": ["Our DFT code, r²SCAN+U single point, 34 runs (spin-polarised): from 12 s (14 atoms, 288 k-points) to 7.2 min (28 atoms, 144 k-points) on 16 vCPUs (AMD EPYC), summing to 77 min.", "Our DFT code, r²SCAN+U single point, 2 runs (28 atoms, 144 k-points, spin-polarised): 33 min to 1.8 h each on 16 vCPUs (AMD EPYC).", "Our DFT code, PBEsol+U single point, 6 runs (14 atoms, spin-polarised): from 8 s to 18 s (both of those: 75 k-points) on 4 vCPUs (AMD EPYC), summing to 71 s.", "Our DFT code, PBEsol+U single point (14 atoms, 256 k-points, spin-polarised): 13 s on 16 vCPUs (AMD EPYC).", "Our DFT code, PBEsol+U search for the lowest filling of the orbitals, 3 runs (14 atoms, 3×3×3 k-mesh, spin-polarised, light settings): 8 s to 2.5 min each on 4 vCPUs (AMD EPYC), summing to 3.2 min.", "Our DFT code, PBEsol+U relaxation, 4 runs (14 atoms, spin-polarised): from 10 s (120 k-points, 2 steps) to 16 s (120 k-points, 6 steps) on 16 vCPUs (AMD EPYC), summing to 55 s.", "Our DFT code, PBEsol+U single point with band energies, 2 runs (14 atoms, 200 k-points, spin-polarised): 22 s (bands at 200 k-points) and 29 s (bands at 58 k-points) on 16 vCPUs (AMD EPYC).", "Our DFT code, PBEsol+U DFPT permittivity and Born charges with their ground state (14 atoms, 200 k-points, 800-point k-mesh for the field's response in a reduced basis, 1,120-point k-mesh for the sum of the electric susceptibility, spin-polarised): 7.4 min on 16 vCPUs (AMD EPYC).", "phonopy, phonon spectrum and thermal properties from given force constants (7 atoms): 1 s on 4 vCPUs (Intel Xeon).", "phonopy, phonon density of states from given force constants (7 atoms): 1 s on 4 vCPUs (Intel Xeon).", "Together these used 61 vCPU-hours."]}}